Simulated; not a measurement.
{"formula": "ScZr3Co8", "space_group": "R3m", "property": "magnetic moments under pressure", "method": {"name": "r²SCAN, from cells of slightly less and more volume with the shape and atoms relaxed, at 0 K", "program": "dft", "known_error": "In our tests of r²SCAN on three strongly magnetic metals, the net moment's fall with pressure was within 12% of the measured one in two of them, but three times too small in YFe₂, and in 29 crystals whose d ln m/d ln V was 1 or more, another meta-GGA found no magnetic order in half, and typically differed by a factor of two in the rest."}, "notes": ["The remaining notes are on the crystal's structure and ground state.", "r²SCAN puts the magnetic metals Cr, Fe and Co too low in energy beside many of their compounds, so one that has been made can seem unstable, most of all where that element is among its competing phases.", "r²SCAN can give a metal moments that are too large, or that the real one lacks, and can choose the wrong order."], "values": {"log_moment_slope_with_log_volume": 1.76, "hydrostatic_bulk_modulus_GPa": 159}, "structure": {"cell": {"a": 4.896, "c": 24}, "sites": [["Sc", "3a", 0, 0, 0], ["Zr", "3a", 0, 0, 0.1241], ["Zr", "3a", 0, 0, 0.5013], ["Zr", "3a", 0, 0, 0.6271], ["Co", "3a", 0, 0, 0.3133], ["Co", "3a", 0, 0, 0.8131], ["Co", "9b", 0.1665, 0.8335, 0.3966], ["Co", "9b", 0.1668, 0.8332, 0.8963]], "relaxed_in": "r²SCAN", "starting_structure": "a calculated one from the Alexandria database"}, "ground_state": {"method": "r²SCAN", "program": "dft", "energy_above_hull_meV_per_atom": 23, "magnetic_order": "ferromagnetic"}, "notes_on_the_results": {"notes": ["With 2% less and more volume (steps of 0.02 in ln V), and the shape and atoms relaxed, in the same magnetic order, the pressure changes by +3.32 and −3.03 GPa, which is a bulk modulus of 159 GPa. Each 1% of volume changes a by 0.33% and c by 0.33%.", "The integral of the spin density's size, which is 1.20 μB per atom, changes by −3.52% when squeezed and by +3.53% when stretched, so d ln m/d ln V is 1.76. The net moment changes by −0.165 and +0.171 μB per formula unit."]}, "run_times": {"this_property": ["r²SCAN relaxation in a fixed cell, 5 runs (12 atoms, 500 k-points, spin-polarised): from 20 s (2 steps) to 93 s (3 steps) on 16 vCPUs, summing to 3.8 min."]}}